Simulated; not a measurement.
{"formula": "AgSn2Sb3", "space_group": "Cc", "property": "band gap", "method": {"name": "HSE06, without phonons or spin–orbit coupling, but for the values that name the coupling", "program": "dft", "known_error": "In our tests HSE06 closed several narrow gaps, of up to 0.3 eV, and an optical one of 0.75 eV. A zero can also be false where the real crystal has a lower symmetry."}, "values": {"band_gap_eV": 0.0, "band_gap_with_spin_orbit_eV": 0.0}, "structure": {"cell": {"a": 7.872, "b": 13.724, "c": 7.896, "beta": 109.16}, "sites": [["Ag", "4a", 0, 0.0844, 0], ["Sn", "4a", 0.0063, 0.2501, 0.5143], ["Sn", "4a", 0.0258, 0.4186, 0.0154], ["Sb", "4a", 0.3671, 0.0812, 0.1329], ["Sb", "4a", 0.3913, 0.2535, 0.6302], ["Sb", "4a", 0.4017, 0.423, 0.1416]], "relaxed_in": "r²SCAN+rVV10", "starting_structure": "a calculated one from the Alexandria database"}, "ground_state": {"method": "r²SCAN+rVV10", "program": "dft", "energy_above_hull_meV_per_atom": 73, "band_gap_eV": 0.0, "band_gap_with_spin_orbit_eV": 0.0, "magnetic_order": "none"}, "notes_on_the_results": {"notes": ["The valence and conduction bands overlap, by at least 0.07 eV.", "When HSE06 is made self-consistent with spin–orbit coupling, any gap is still under 0.05 eV."]}, "run_times": {"this_property": ["HSE06 single point with band energies (12 atoms, 36 k-points, bands at 5 k-points): 1.7 min on 16 vCPUs (Intel Xeon).", "HSE06+SOC single point with band energies (12 atoms, 36 k-points, bands at 3 k-points): 5.5 min on 32 vCPUs (AMD EPYC).", "Together these used 3.4 vCPU-hours."]}}